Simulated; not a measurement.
{"formula": "SrScSi", "space_group": "P4/nmm", "property": "magnetic moments under pressure", "method": {"name": "r²SCAN, from cells of slightly less and more volume with the shape and atoms relaxed, at 0 K", "program": "dft", "known_error": "In our tests of r²SCAN on three strongly magnetic metals, the net moment's fall with pressure was within 12% of the measured one in two of them, but three times too small in YFe₂, and in 29 crystals whose d ln m/d ln V was 1 or more, another meta-GGA found no magnetic order in half, and typically differed by a factor of two in the rest."}, "notes": ["The remaining notes are on the crystal's structure and ground state.", "r²SCAN can give a metal moments that are too large, or that the real one lacks, and can choose the wrong order."], "caution": "The crystal's structure or ground state is in some doubt; see the notes after the results.", "structure": {"origin_choice": 2, "cell": {"a": 4.53, "c": 7.961}, "sites": [["Sr", "2c", 0.25, 0.25, 0.3503], ["Sc", "2a", 0.75, 0.25, 0], ["Si", "2c", 0.25, 0.25, 0.7848]], "relaxed_in": "r²SCAN", "starting_structure": "a calculated one from the Alexandria database"}, "values": {"log_moment_slope_with_log_volume": 0.18, "hydrostatic_bulk_modulus_GPa": 45.2}, "ground_state": {"method": "r²SCAN", "program": "dft", "energy_above_hull_meV_per_atom": 47, "magnetic_order": "antiferromagnetic", "kind_of_order_is_decided_in_this_method": false}, "notes_on_the_results": {"notes": ["With 2% less and more volume (steps of 0.02 in ln V), and the shape and atoms relaxed, in the same magnetic order, the pressure changes by +0.95 and −0.86 GPa, which is a bulk modulus of 45.2 GPa. Each 1% of volume changes a by 0.29% and c by 0.42%.", "The integral of the spin density's size, which is 0.37 μB per atom, changes by −0.39% when squeezed and by +0.34% when stretched, so d ln m/d ln V is 0.18.", "The remaining notes are on the crystal's structure and ground state.", "The magnetic order is undecided, since the lowest states are too close to rank with confidence."]}, "run_times": {"this_property": ["r²SCAN relaxation in a fixed cell, 5 runs (12 atoms, 256 k-points, spin-polarised): from 16 s (1 step) to 35 s (4 steps) on 16 vCPUs (Intel Xeon), summing to 2.0 min."]}}